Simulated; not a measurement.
{"material": "amorphous Nb₀.₈Ge₀.₂O₂.₄ on 4H-SiC", "family": "amorphous insulators on GaN and silicon carbide", "design": {"channel": "4H-SiC", "host": "Nb", "guest": "Ge", "share": 0.2, "nitrogen": 0}, "what": "one periodic stack of amorphous Nb₀.₈Ge₀.₂O₂.₄ and 4H-SiC(0001), with two interfaces", "formula": "Nb24C120Ge6H24O84Si120", "method": "Quenched from the melt with the learned potential PET-MAD, and partly relaxed in r²SCAN with the channel's inner planes held. The barriers use this stack's line-up, HSE06 edges for the channel, and dielectric-dependent PBE0 edges for the vibrating glass. The channel is two mirrored halves, whose backs are capped with hydrogen and face each other across a gap.", "check_against_measurements": {"summary": "Barriers for holes were compared with 18 photoemission values from three groups, mostly of simple oxides on GaN. A change of insulator within one group's values was 0.63 eV off, against 1.03 eV for predicting no change, but among the metal oxides alone it was hardly better than predicting no change. Barriers for electrons failed the same check (1.6 eV off, no better than no change), and oxynitrides, the interface's own dipole and the other properties are unchecked.", "properties": {"barrier for holes": {"bar": "missed, with an error in a change of 0.63 eV, where 0.5 was allowed and predicting no change gives 1.03", "least_change_taken_as_resolved": "0.65 eV"}}, "failed": {"barrier for electrons": "an error in a change of 1.63 eV, against a bar of 0.50 and 1.60 for predicting no change"}}, "known_limit": "Against 12 measured cases on GaN and SiC, ten of this method's conduction edges were within about 0.8 eV, as often high as low. MgO's was about 3 eV too low, and that of an oxide of Al and Ti 1.5 eV too high. So a change in the barrier for electrons between insulators was no better than predicting none.", "caveats": ["By our own rule, a cell is partly crystallised if its cations' strongest Bragg peak is over half a perfect crystal's. Glassy ones have 0.15 to 0.4 of it, and some lie between.", "The hybrid's gaps of these glasses can miss those of real films by about 2 eV either way. Silica's is 9.9 eV against a measured 8.9 (Afanas'ev and Stesmans, 2000), and MgO's barriers on GaN are 2.3 eV for holes and 0.1 for electrons, against a measured 1.2 and 2.8 (Supardan and colleagues, 2019)."], "quench_ps": 14.1, "partly_crystallised": false, "strongest_bragg_peak_of_the_cations": 0.313, "barriers_ev": {"electrons": -0.266, "holes": 2.753}, "r2scan_gap_at_one_k_point_ev": 0.797, "largest_force_left_ev_angstrom": 0.176, "structure_from_learned_potential": {"lattice_angstrom": [[9.228, 5.328, 0.0], [-9.228, 5.328, 0.0], [0.0, 0.0, 50.69]], "sites_fractional": [["Si", 0.9948, 0.5008, 0.5432], ["Si", 0.1695, 0.838, 0.5418], ["Si", 0.0025, 0.0007, 0.5406], ["Si", 0.1666, 0.3363, 0.5421], ["Si", 0.3365, 0.6693, 0.5414], ["Si", 0.3346, 0.1674, 0.5412], ["Si", 0.5027, 0.5041, 0.5399], ["Si", 0.6673, 0.8342, 0.5397], ["Si", 0.5062, 0.0034, 0.5415], ["Si", 0.6701, 0.3363, 0.5412], ["Si", 0.8344, 0.6705, 0.5402], ["Si", 0.8337, 0.1678, 0.54], ["C", 0.1669, 0.6679, 0.5304], ["C", 0.3374, 0.002, 0.5289], ["C", 0.1681, 0.1696, 0.5289], ["C", 0.3332, 0.5011, 0.5285], ["C", 0.5012, 0.8353, 0.5281], ["C", 0.501, 0.3349, 0.5291], ["C", 0.668, 0.6691, 0.5273], ["C", 0.8355, 0.0006, 0.5281], ["C", 0.6683, 0.1692, 0.5278], ["C", 0.8336, 0.5034, 0.5282], ["C", 0.0032, 0.8354, 0.528], ["C", 0.0009, 0.3365, 0.5291], ["Si", 0.1663, 0.6667, 0.4921], ["Si", 0.3342, 0.0002, 0.4915], ["Si", 0.1668, 0.1674, 0.4914], ["Si", 0.3328, 0.5, 0.4913], ["Si", 0.4999, 0.8337, 0.4911], ["Si", 0.5001, 0.3334, 0.4914], ["Si", 0.6669, 0.667, 0.4906], ["Si", 0.8338, 1.0, 0.491], ["Si", 0.6667, 0.1671, 0.491], ["Si", 0.8335, 0.5005, 0.4913], ["Si", 0.0007, 0.8336, 0.491], ["Si", 0.0003, 0.3343, 0.4916], ["C", 0.1667, 0.5, 0.4786], ["C", 0.3333, 0.8333, 0.4786], ["C", 0.1667, 1.0, 0.4786], ["C", 0.3333, 0.3333, 0.4786], ["C", 0.5, 0.6667, 0.4786], ["C", 0.5, 0.1667, 0.4786], ["C", 0.6667, 0.5, 0.4786], ["C", 0.8333, 0.8333, 0.4786], ["C", 0.6667, 1.0, 0.4786], ["C", 0.8333, 0.3333, 0.4786], ["C", 0.0, 0.6667, 0.4786], ["C", 0.0, 0.1667, 0.4786], ["Si", 0.1667, 0.5, 0.4413], ["Si", 0.3333, 0.8333, 0.4413], ["Si", 0.1667, 1.0, 0.4413], ["Si", 0.3333, 0.3333, 0.4413], ["Si", 0.5, 0.6667, 0.4413], ["Si", 0.5, 0.1667, 0.4413], ["Si", 0.6667, 0.5, 0.4413], ["Si", 0.8333, 0.8333, 0.4413], ["Si", 0.6667, 1.0, 0.4413], ["Si", 0.8333, 0.3333, 0.4413], ["Si", 0.0, 0.6667, 0.4413], ["Si", 0.0, 0.1667, 0.4413], ["C", 0.1667, 0.6667, 0.4288], ["C", 0.3333, 0.0, 0.4288], ["C", 0.1667, 0.1667, 0.4288], ["C", 0.3333, 0.5, 0.4288], ["C", 0.5, 0.8333, 0.4288], ["C", 0.5, 0.3333, 0.4288], ["C", 0.6667, 0.6667, 0.4288], ["C", 0.8333, 0.0, 0.4288], ["C", 0.6667, 0.1667, 0.4288], ["C", 0.8333, 0.5, 0.4288], ["C", 0.0, 0.8333, 0.4288], ["C", 0.0, 0.3333, 0.4288], ["Si", 0.1667, 0.6667, 0.3916], ["Si", 0.3333, 0.0, 0.3916], ["Si", 0.1667, 0.1667, 0.3916], ["Si", 0.3333, 0.5, 0.3916], ["Si", 0.5, 0.8333, 0.3916], ["Si", 0.5, 0.3333, 0.3916], ["Si", 0.6667, 0.6667, 0.3916], ["Si", 0.8333, 0.0, 0.3916], ["Si", 0.6667, 0.1667, 0.3916], ["Si", 0.8333, 0.5, 0.3916], ["Si", 0.0, 0.8333, 0.3916], ["Si", 0.0, 0.3333, 0.3916], ["C", 1.0, 0.5, 0.3793], ["C", 0.1667, 0.8333, 0.3793], ["C", 0.0, 0.0, 0.3793], ["C", 0.1667, 0.3333, 0.3793], ["C", 0.3333, 0.6667, 0.3793], ["C", 0.3333, 0.1667, 0.3793], ["C", 0.5, 0.5, 0.3793], ["C", 0.6667, 0.8333, 0.3793], ["C", 0.5, 1.0, 0.3793], ["C", 0.6667, 0.3333, 0.3793], ["C", 0.8333, 0.6667, 0.3793], ["C", 0.8333, 0.1667, 0.3793], ["Si", 1.0, 0.5, 0.3419], ["Si", 0.1667, 0.8333, 0.3419], ["Si", 0.0, 0.0, 0.3419], ["Si", 0.1667, 0.3333, 0.3419], ["Si", 0.3333, 0.6667, 0.3419], ["Si", 0.3333, 0.1667, 0.3419], ["Si", 0.5, 0.5, 0.3419], ["Si", 0.6667, 0.8333, 0.3419], ["Si", 0.5, 1.0, 0.3419], ["Si", 0.6667, 0.3333, 0.3419], ["Si", 0.8333, 0.6667, 0.3419], ["Si", 0.8333, 0.1667, 0.3419], ["C", 0.1667, 0.6667, 0.3295], ["C", 0.3333, 0.0, 0.3295], ["C", 0.1667, 0.1667, 0.3295], ["C", 0.3333, 0.5, 0.3295], ["C", 0.5, 0.8333, 0.3295], ["C", 0.5, 0.3333, 0.3295], ["C", 0.6667, 0.6667, 0.3295], ["C", 0.8333, 0.0, 0.3295], ["C", 0.6667, 0.1667, 0.3295], ["C", 0.8333, 0.5, 0.3295], ["C", 0.0, 0.8333, 0.3295], ["C", 0.0, 0.3333, 0.3295], ["H", 0.1667, 0.6667, 0.3084], ["H", 0.3333, 0.0, 0.3084], ["H", 0.1667, 0.1667, 0.3084], ["H", 0.3333, 0.5, 0.3084], ["H", 0.5, 0.8333, 0.3084], ["H", 0.5, 0.3333, 0.3084], ["H", 0.6667, 0.6667, 0.3084], ["H", 0.8333, 0.0, 0.3084], ["H", 0.6667, 0.1667, 0.3084], ["H", 0.8333, 0.5, 0.3084], ["H", 0.0, 0.8333, 0.3084], ["H", 0.0, 0.3333, 0.3084], ["Si", 0.0031, 0.5032, 0.0015], ["Si", 0.1635, 0.8305, 0.002], ["Si", 0.0069, 0.9984, 0.9978], ["Si", 0.1722, 0.3347, 0.9994], ["Si", 0.3341, 0.6698, 0.0006], ["Si", 0.3377, 0.1671, 0.003], ["Si", 0.5022, 0.5005, 0.001], ["Si", 0.6596, 0.835, 0.9977], ["Si", 0.4974, 0.9991, 0.0007], ["Si", 0.672, 0.3373, 0.9993], ["Si", 0.8306, 0.667, 0.0002], ["Si", 0.8359, 0.1747, 0.9978], ["C", 0.168, 0.6669, 0.0135], ["C", 0.332, 0.9984, 0.0135], ["C", 0.1681, 0.1671, 0.0124], ["C", 0.3351, 0.5016, 0.0121], ["C", 0.4998, 0.8351, 0.0132], ["C", 0.5052, 0.3355, 0.0132], ["C", 0.6655, 0.6707, 0.0118], ["C", 0.8354, 0.0024, 0.0085], ["C", 0.6674, 0.1682, 0.0115], ["C", 0.8349, 0.5023, 0.0128], ["C", 0.9969, 0.832, 0.0128], ["C", 0.0043, 0.3347, 0.0118], ["Si", 0.1669, 0.6666, 0.0502], ["Si", 0.3332, 0.9995, 0.0503], ["Si", 0.1661, 0.1665, 0.0496], ["Si", 0.3335, 0.5002, 0.0496], ["Si", 0.5004, 0.8336, 0.0498], ["Si", 0.5016, 0.334, 0.0501], ["Si", 0.6664, 0.6681, 0.0494], ["Si", 0.8336, 0.0004, 0.0481], ["Si", 0.6671, 0.1671, 0.0492], ["Si", 0.8334, 0.5005, 0.0498], ["Si", 0.9989, 0.8332, 0.0497], ["Si", 0.0008, 0.333, 0.0494], ["C", 0.1667, 0.5, 0.062], ["C", 0.3333, 0.8333, 0.062], ["C", 0.1667, 1.0, 0.062], ["C", 0.3333, 0.3333, 0.062], ["C", 0.5, 0.6667, 0.062], ["C", 0.5, 0.1667, 0.062], ["C", 0.6667, 0.5, 0.062], ["C", 0.8333, 0.8333, 0.062], ["C", 0.6667, 1.0, 0.062], ["C", 0.8333, 0.3333, 0.062], ["C", 0.0, 0.6667, 0.062], ["C", 0.0, 0.1667, 0.062], ["Si", 0.1667, 0.5, 0.0993], ["Si", 0.3333, 0.8333, 0.0993], ["Si", 0.1667, 1.0, 0.0993], ["Si", 0.3333, 0.3333, 0.0993], ["Si", 0.5, 0.6667, 0.0993], ["Si", 0.5, 0.1667, 0.0993], ["Si", 0.6667, 0.5, 0.0993], ["Si", 0.8333, 0.8333, 0.0993], ["Si", 0.6667, 1.0, 0.0993], ["Si", 0.8333, 0.3333, 0.0993], ["Si", 0.0, 0.6667, 0.0993], ["Si", 0.0, 0.1667, 0.0993], ["C", 0.1667, 0.6667, 0.1118], ["C", 0.3333, 0.0, 0.1118], ["C", 0.1667, 0.1667, 0.1118], ["C", 0.3333, 0.5, 0.1118], ["C", 0.5, 0.8333, 0.1118], ["C", 0.5, 0.3333, 0.1118], ["C", 0.6667, 0.6667, 0.1118], ["C", 0.8333, 0.0, 0.1118], ["C", 0.6667, 0.1667, 0.1118], ["C", 0.8333, 0.5, 0.1118], ["C", 0.0, 0.8333, 0.1118], ["C", 0.0, 0.3333, 0.1118], ["Si", 0.1667, 0.6667, 0.149], ["Si", 0.3333, 0.0, 0.149], ["Si", 0.1667, 0.1667, 0.149], ["Si", 0.3333, 0.5, 0.149], ["Si", 0.5, 0.8333, 0.149], ["Si", 0.5, 0.3333, 0.149], ["Si", 0.6667, 0.6667, 0.149], ["Si", 0.8333, 0.0, 0.149], ["Si", 0.6667, 0.1667, 0.149], ["Si", 0.8333, 0.5, 0.149], ["Si", 0.0, 0.8333, 0.149], ["Si", 0.0, 0.3333, 0.149], ["C", 1.0, 0.5, 0.1613], ["C", 0.1667, 0.8333, 0.1613], ["C", 0.0, 0.0, 0.1613], ["C", 0.1667, 0.3333, 0.1613], ["C", 0.3333, 0.6667, 0.1613], ["C", 0.3333, 0.1667, 0.1613], ["C", 0.5, 0.5, 0.1613], ["C", 0.6667, 0.8333, 0.1613], ["C", 0.5, 1.0, 0.1613], ["C", 0.6667, 0.3333, 0.1613], ["C", 0.8333, 0.6667, 0.1613], ["C", 0.8333, 0.1667, 0.1613], ["Si", 1.0, 0.5, 0.1987], ["Si", 0.1667, 0.8333, 0.1987], ["Si", 0.0, 0.0, 0.1987], ["Si", 0.1667, 0.3333, 0.1987], ["Si", 0.3333, 0.6667, 0.1987], ["Si", 0.3333, 0.1667, 0.1987], ["Si", 0.5, 0.5, 0.1987], ["Si", 0.6667, 0.8333, 0.1987], ["Si", 0.5, 1.0, 0.1987], ["Si", 0.6667, 0.3333, 0.1987], ["Si", 0.8333, 0.6667, 0.1987], ["Si", 0.8333, 0.1667, 0.1987], ["C", 0.1667, 0.6667, 0.2111], ["C", 0.3333, 0.0, 0.2111], ["C", 0.1667, 0.1667, 0.2111], ["C", 0.3333, 0.5, 0.2111], ["C", 0.5, 0.8333, 0.2111], ["C", 0.5, 0.3333, 0.2111], ["C", 0.6667, 0.6667, 0.2111], ["C", 0.8333, 0.0, 0.2111], ["C", 0.6667, 0.1667, 0.2111], ["C", 0.8333, 0.5, 0.2111], ["C", 0.0, 0.8333, 0.2111], ["C", 0.0, 0.3333, 0.2111], ["H", 0.1667, 0.6667, 0.2322], ["H", 0.3333, 0.0, 0.2322], ["H", 0.1667, 0.1667, 0.2322], ["H", 0.3333, 0.5, 0.2322], ["H", 0.5, 0.8333, 0.2322], ["H", 0.5, 0.3333, 0.2322], ["H", 0.6667, 0.6667, 0.2322], ["H", 0.8333, 0.0, 0.2322], ["H", 0.6667, 0.1667, 0.2322], ["H", 0.8333, 0.5, 0.2322], ["H", 0.0, 0.8333, 0.2322], ["H", 0.0, 0.3333, 0.2322], ["O", 0.0564, 0.4992, 0.8168], ["Nb", 0.2088, 0.6756, 0.901], ["Nb", 0.8372, 0.8271, 0.5981], ["O", 0.1947, 0.5671, 0.8694], ["Nb", 0.6852, 0.0409, 0.5988], ["O", 0.7192, 0.4648, 0.6916], ["O", 0.693, 0.3583, 0.9667], ["O", 0.7128, 0.4744, 0.6202], ["O", 0.1171, 0.0825, 0.8805], ["O", 0.5964, 0.7185, 0.8634], ["O", 0.0194, 0.8387, 0.9157], ["O", 0.6656, 0.6988, 0.6163], ["O", 0.8063, 0.9331, 0.8961], ["O", 0.4818, 0.9858, 0.9685], ["O", 0.3196, 0.1531, 0.5734], ["O", 0.2076, 0.209, 0.7294], ["O", 0.1754, 0.8635, 0.5739], ["O", 0.7319, 0.3359, 0.8248], ["Nb", 0.4658, 0.8378, 0.9445], ["O", 0.8112, 0.7275, 0.6788], ["O", 0.04, 0.9916, 0.9665], ["O", 0.1779, 0.1699, 0.6149], ["O", 0.3605, 0.4875, 0.6162], ["Nb", 0.6707, 0.528, 0.9414], ["Nb", 0.8718, 0.4028, 0.798], ["O", 0.2878, 0.6523, 0.6494], ["O", 0.9993, 0.5027, 0.9692], ["Nb", 0.7285, 0.4151, 0.7323], ["Nb", 0.7557, 0.0806, 0.8952], ["O", 0.6797, 0.3402, 0.5728], ["O", 0.5178, 0.6941, 0.6838], ["Ge", 0.8562, 0.9129, 0.6732], ["O", 0.7831, 0.4659, 0.9236], ["O", 0.8228, 0.9906, 0.611], ["O", 0.911, 0.154, 0.8647], ["O", 0.4328, 0.9297, 0.6688], ["Nb", 0.207, 0.9716, 0.6645], ["O", 0.4836, 0.3851, 0.9244], ["Nb", 0.0576, 0.1421, 0.8494], ["O", 0.0154, 0.4955, 0.6758], ["Nb", 0.1836, 0.0098, 0.5979], ["O", 0.6984, 0.8226, 0.8036], ["O", 0.8965, 0.0084, 0.7034], ["O", 0.3368, 0.6836, 0.9686], ["Nb", 0.1498, 0.9314, 0.9408], ["O", 0.352, 0.1699, 0.9704], ["Nb", 0.928, 0.6015, 0.6866], ["O", 0.8418, 0.2155, 0.9663], ["Nb", 0.0546, 0.8808, 0.8729], ["O", 0.9713, 0.4941, 0.5745], ["O", 0.7742, 0.2848, 0.7292], ["Nb", 0.3255, 0.2898, 0.9463], ["O", 0.832, 0.6891, 0.5722], ["O", 0.1799, 0.8093, 0.8764], ["O", 0.6727, 0.6624, 0.9175], ["O", 0.6659, 0.831, 0.5724], ["Ge", 0.1908, 0.3339, 0.6081], ["O", 0.5295, 0.0079, 0.5736], ["O", 0.8752, 0.0236, 0.7609], ["O", 0.3805, 0.6941, 0.9152], ["O", 0.1502, 0.8202, 0.9704], ["Nb", 0.8771, 0.3785, 0.9427], ["O", 0.3627, 0.6219, 0.8226], ["Ge", 0.1952, 0.5074, 0.8372], ["O", 0.059, 0.5382, 0.9199], ["O", 0.9835, 0.5493, 0.6267], ["O", 0.9349, 0.5923, 0.7217], ["O", 0.8075, 0.4714, 0.7707], ["Nb", 0.487, 0.8114, 0.6564], ["O", 0.8228, 0.1535, 0.5719], ["O", 0.5032, 0.4806, 0.9686], ["O", 0.867, 0.2487, 0.9147], ["Nb", 0.7986, 0.0234, 0.7937], ["O", 0.7291, 0.2081, 0.6173], ["O", 0.6221, 0.8307, 0.9658], ["O", 0.1885, 0.3379, 0.8407], ["O", 0.6311, 0.0958, 0.8703], ["O", 0.8512, 0.2365, 0.786], ["Ge", 0.1063, 0.5215, 0.6441], ["O", 0.4194, 0.1024, 0.8342], ["O", 0.3584, 0.6721, 0.5735], ["O", 0.8594, 0.7244, 0.873], ["Ge", 0.3688, 0.2503, 0.7126], ["O", 0.8056, 0.6536, 0.9679], ["Nb", 0.4902, 0.6488, 0.5967], ["O", 0.0446, 0.996, 0.6634], ["O", 0.6284, 0.0252, 0.8107], ["O", 0.713, 0.9236, 0.6603], ["O", 0.0004, 0.8606, 0.6163], ["O", 0.517, 0.2922, 0.733], ["Nb", 0.5612, 0.6708, 0.8264], ["O", 0.6095, 0.9801, 0.9201], ["O", 0.1046, 0.7857, 0.6772], ["O", 0.1983, 0.3351, 0.9667], ["Nb", 0.8116, 0.4127, 0.6037], ["O", 0.5785, 0.5223, 0.8218], ["O", 0.9545, 0.0927, 0.8148], ["Nb", 0.0134, 0.0439, 0.733], ["O", 0.6401, 0.6005, 0.7274], ["O", 0.0456, 0.9479, 0.8396], ["Ge", 0.7258, 0.7509, 0.8874], ["O", 0.2274, 0.1273, 0.926], ["O", 0.5104, 0.5263, 0.572], ["Nb", 0.5948, 0.1376, 0.8351], ["O", 0.4241, 0.398, 0.6916], ["O", 0.3169, 0.1007, 0.6913], ["O", 0.006, 0.9913, 0.573], ["O", 0.1631, 0.3424, 0.5743], ["O", 0.2794, 0.9961, 0.6297], ["O", 0.5256, 0.8449, 0.6176], ["Nb", 0.6003, 0.5813, 0.6937], ["O", 0.039, 0.8999, 0.7368], ["O", 0.081, 0.3561, 0.6312], ["O", 0.2844, 0.8597, 0.9269]]}, "structure_after_r2scan": {"lattice_angstrom": [[9.228, 5.328, 0.0], [-9.228, 5.328, 0.0], [0.0, 0.0, 50.69]], "sites_fractional": [["Si", 0.9925, 0.4976, 0.5438], ["Si", 0.1685, 0.835, 0.5408], ["Si", 0.0021, 0.9985, 0.5405], ["Si", 0.1662, 0.3334, 0.5416], ["Si", 0.3356, 0.6665, 0.5409], ["Si", 0.3346, 0.166, 0.5402], ["Si", 0.5018, 0.5021, 0.5394], ["Si", 0.6666, 0.8321, 0.5397], ["Si", 0.5046, 0.0004, 0.5408], ["Si", 0.6678, 0.333, 0.5403], ["Si", 0.8336, 0.6694, 0.5402], ["Si", 0.8321, 0.1648, 0.5403], ["C", 0.1653, 0.6646, 0.5306], ["C", 0.3366, 0.0, 0.5285], ["C", 0.1672, 0.1672, 0.5288], ["C", 0.3322, 0.4987, 0.5283], ["C", 0.5004, 0.8329, 0.528], ["C", 0.5002, 0.3334, 0.5286], ["C", 0.6675, 0.6674, 0.5273], ["C", 0.8351, 0.9989, 0.5284], ["C", 0.6676, 0.1668, 0.5277], ["C", 0.8328, 0.5018, 0.5285], ["C", 0.0022, 0.8335, 0.5279], ["C", 0.9996, 0.3341, 0.5296], ["Si", 0.1658, 0.6657, 0.492], ["Si", 0.3342, 0.9999, 0.4912], ["Si", 0.1664, 0.1667, 0.4912], ["Si", 0.3327, 0.4996, 0.4911], ["Si", 0.4999, 0.8332, 0.491], ["Si", 0.4999, 0.3332, 0.4911], ["Si", 0.6669, 0.6668, 0.4906], ["Si", 0.8338, 0.9996, 0.491], ["Si", 0.6667, 0.1666, 0.4909], ["Si", 0.8336, 0.5004, 0.4914], ["Si", 0.0004, 0.8332, 0.4909], ["Si", 0.9998, 0.3339, 0.4918], ["C", 0.1667, 0.5, 0.4786], ["C", 0.3333, 0.8333, 0.4786], ["C", 0.1667, 1.0, 0.4786], ["C", 0.3333, 0.3333, 0.4786], ["C", 0.5, 0.6667, 0.4786], ["C", 0.5, 0.1667, 0.4786], ["C", 0.6667, 0.5, 0.4786], ["C", 0.8333, 0.8333, 0.4786], ["C", 0.6667, 1.0, 0.4786], ["C", 0.8333, 0.3333, 0.4786], ["C", 0.0, 0.6667, 0.4786], ["C", 0.0, 0.1667, 0.4786], ["Si", 0.1667, 0.5, 0.4413], ["Si", 0.3333, 0.8333, 0.4413], ["Si", 0.1667, 1.0, 0.4413], ["Si", 0.3333, 0.3333, 0.4413], ["Si", 0.5, 0.6667, 0.4413], ["Si", 0.5, 0.1667, 0.4413], ["Si", 0.6667, 0.5, 0.4413], ["Si", 0.8333, 0.8333, 0.4413], ["Si", 0.6667, 1.0, 0.4413], ["Si", 0.8333, 0.3333, 0.4413], ["Si", 0.0, 0.6667, 0.4413], ["Si", 0.0, 0.1667, 0.4413], ["C", 0.1667, 0.6667, 0.4288], ["C", 0.3333, 0.0, 0.4288], ["C", 0.1667, 0.1667, 0.4288], ["C", 0.3333, 0.5, 0.4288], ["C", 0.5, 0.8333, 0.4288], ["C", 0.5, 0.3333, 0.4288], ["C", 0.6667, 0.6667, 0.4288], ["C", 0.8333, 0.0, 0.4288], ["C", 0.6667, 0.1667, 0.4288], ["C", 0.8333, 0.5, 0.4288], ["C", 0.0, 0.8333, 0.4288], ["C", 0.0, 0.3333, 0.4288], ["Si", 0.1667, 0.6667, 0.3916], ["Si", 0.3333, 0.0, 0.3916], ["Si", 0.1667, 0.1667, 0.3916], ["Si", 0.3333, 0.5, 0.3916], ["Si", 0.5, 0.8333, 0.3916], ["Si", 0.5, 0.3333, 0.3916], ["Si", 0.6667, 0.6667, 0.3916], ["Si", 0.8333, 0.0, 0.3916], ["Si", 0.6667, 0.1667, 0.3916], ["Si", 0.8333, 0.5, 0.3916], ["Si", 0.0, 0.8333, 0.3916], ["Si", 0.0, 0.3333, 0.3916], ["C", 1.0, 0.5, 0.3793], ["C", 0.1667, 0.8333, 0.3793], ["C", 0.0, 0.0, 0.3793], ["C", 0.1667, 0.3333, 0.3793], ["C", 0.3333, 0.6667, 0.3793], ["C", 0.3333, 0.1667, 0.3793], ["C", 0.5, 0.5, 0.3793], ["C", 0.6667, 0.8333, 0.3793], ["C", 0.5, 1.0, 0.3793], ["C", 0.6667, 0.3333, 0.3793], ["C", 0.8333, 0.6667, 0.3793], ["C", 0.8333, 0.1667, 0.3793], ["Si", 1.0, 0.5, 0.3419], ["Si", 0.1667, 0.8333, 0.3419], ["Si", 0.0, 0.0, 0.3419], ["Si", 0.1667, 0.3333, 0.3419], ["Si", 0.3333, 0.6667, 0.3419], ["Si", 0.3333, 0.1667, 0.3419], ["Si", 0.5, 0.5, 0.3419], ["Si", 0.6667, 0.8333, 0.3419], ["Si", 0.5, 1.0, 0.3419], ["Si", 0.6667, 0.3333, 0.3419], ["Si", 0.8333, 0.6667, 0.3419], ["Si", 0.8333, 0.1667, 0.3419], ["C", 0.1667, 0.6667, 0.3295], ["C", 0.3333, 0.0, 0.3295], ["C", 0.1667, 0.1667, 0.3295], ["C", 0.3333, 0.5, 0.3295], ["C", 0.5, 0.8333, 0.3295], ["C", 0.5, 0.3333, 0.3295], ["C", 0.6667, 0.6667, 0.3295], ["C", 0.8333, 0.0, 0.3295], ["C", 0.6667, 0.1667, 0.3295], ["C", 0.8333, 0.5, 0.3295], ["C", 0.0, 0.8333, 0.3295], ["C", 0.0, 0.3333, 0.3295], ["H", 0.1667, 0.6667, 0.3084], ["H", 0.3333, 0.0, 0.3084], ["H", 0.1667, 0.1667, 0.3084], ["H", 0.3333, 0.5, 0.3084], ["H", 0.5, 0.8333, 0.3084], ["H", 0.5, 0.3333, 0.3084], ["H", 0.6667, 0.6667, 0.3084], ["H", 0.8333, 0.0, 0.3084], ["H", 0.6667, 0.1667, 0.3084], ["H", 0.8333, 0.5, 0.3084], ["H", 0.0, 0.8333, 0.3084], ["H", 0.0, 0.3333, 0.3084], ["Si", 0.0006, 0.5018, 0.0011], ["Si", 0.162, 0.8295, 0.0018], ["Si", 0.0051, 0.9975, 0.9979], ["Si", 0.1704, 0.3329, 0.9993], ["Si", 0.3313, 0.6668, 0.0007], ["Si", 0.3364, 0.1663, 0.0027], ["Si", 0.5004, 0.4992, 0.0011], ["Si", 0.6567, 0.8322, 0.9974], ["Si", 0.4949, 0.9968, 0.9999], ["Si", 0.6693, 0.3356, 0.9995], ["Si", 0.8286, 0.6664, 0.0002], ["Si", 0.834, 0.1733, 0.9976], ["C", 0.1658, 0.6655, 0.0132], ["C", 0.331, 0.9976, 0.0131], ["C", 0.1669, 0.1659, 0.0123], ["C", 0.3334, 0.4999, 0.0121], ["C", 0.4975, 0.8336, 0.0129], ["C", 0.5033, 0.3344, 0.0131], ["C", 0.6638, 0.6694, 0.0119], ["C", 0.8334, 0.001, 0.008], ["C", 0.6648, 0.1659, 0.0111], ["C", 0.8331, 0.5014, 0.0126], ["C", 0.9956, 0.8311, 0.0127], ["C", 0.0026, 0.3336, 0.0115], ["Si", 0.1665, 0.6663, 0.0501], ["Si", 0.3331, 0.9993, 0.0501], ["Si", 0.166, 0.1662, 0.0496], ["Si", 0.3332, 0.4999, 0.0496], ["Si", 0.4999, 0.8334, 0.0497], ["Si", 0.5013, 0.3338, 0.0501], ["Si", 0.666, 0.6678, 0.0494], ["Si", 0.8332, 0.0, 0.0481], ["Si", 0.6663, 0.1663, 0.0491], ["Si", 0.8331, 0.5003, 0.0497], ["Si", 0.9986, 0.8328, 0.0497], ["Si", 0.0006, 0.3329, 0.0493], ["C", 0.1667, 0.5, 0.062], ["C", 0.3333, 0.8333, 0.062], ["C", 0.1667, 1.0, 0.062], ["C", 0.3333, 0.3333, 0.062], ["C", 0.5, 0.6667, 0.062], ["C", 0.5, 0.1667, 0.062], ["C", 0.6667, 0.5, 0.062], ["C", 0.8333, 0.8333, 0.062], ["C", 0.6667, 1.0, 0.062], ["C", 0.8333, 0.3333, 0.062], ["C", 0.0, 0.6667, 0.062], ["C", 0.0, 0.1667, 0.062], ["Si", 0.1667, 0.5, 0.0993], ["Si", 0.3333, 0.8333, 0.0993], ["Si", 0.1667, 1.0, 0.0993], ["Si", 0.3333, 0.3333, 0.0993], ["Si", 0.5, 0.6667, 0.0993], ["Si", 0.5, 0.1667, 0.0993], ["Si", 0.6667, 0.5, 0.0993], ["Si", 0.8333, 0.8333, 0.0993], ["Si", 0.6667, 1.0, 0.0993], ["Si", 0.8333, 0.3333, 0.0993], ["Si", 0.0, 0.6667, 0.0993], ["Si", 0.0, 0.1667, 0.0993], ["C", 0.1667, 0.6667, 0.1118], ["C", 0.3333, 0.0, 0.1118], ["C", 0.1667, 0.1667, 0.1118], ["C", 0.3333, 0.5, 0.1118], ["C", 0.5, 0.8333, 0.1118], ["C", 0.5, 0.3333, 0.1118], ["C", 0.6667, 0.6667, 0.1118], ["C", 0.8333, 0.0, 0.1118], ["C", 0.6667, 0.1667, 0.1118], ["C", 0.8333, 0.5, 0.1118], ["C", 0.0, 0.8333, 0.1118], ["C", 0.0, 0.3333, 0.1118], ["Si", 0.1667, 0.6667, 0.149], ["Si", 0.3333, 0.0, 0.149], ["Si", 0.1667, 0.1667, 0.149], ["Si", 0.3333, 0.5, 0.149], ["Si", 0.5, 0.8333, 0.149], ["Si", 0.5, 0.3333, 0.149], ["Si", 0.6667, 0.6667, 0.149], ["Si", 0.8333, 0.0, 0.149], ["Si", 0.6667, 0.1667, 0.149], ["Si", 0.8333, 0.5, 0.149], ["Si", 0.0, 0.8333, 0.149], ["Si", 0.0, 0.3333, 0.149], ["C", 1.0, 0.5, 0.1613], ["C", 0.1667, 0.8333, 0.1613], ["C", 0.0, 0.0, 0.1613], ["C", 0.1667, 0.3333, 0.1613], ["C", 0.3333, 0.6667, 0.1613], ["C", 0.3333, 0.1667, 0.1613], ["C", 0.5, 0.5, 0.1613], ["C", 0.6667, 0.8333, 0.1613], ["C", 0.5, 1.0, 0.1613], ["C", 0.6667, 0.3333, 0.1613], ["C", 0.8333, 0.6667, 0.1613], ["C", 0.8333, 0.1667, 0.1613], ["Si", 1.0, 0.5, 0.1987], ["Si", 0.1667, 0.8333, 0.1987], ["Si", 0.0, 0.0, 0.1987], ["Si", 0.1667, 0.3333, 0.1987], ["Si", 0.3333, 0.6667, 0.1987], ["Si", 0.3333, 0.1667, 0.1987], ["Si", 0.5, 0.5, 0.1987], ["Si", 0.6667, 0.8333, 0.1987], ["Si", 0.5, 1.0, 0.1987], ["Si", 0.6667, 0.3333, 0.1987], ["Si", 0.8333, 0.6667, 0.1987], ["Si", 0.8333, 0.1667, 0.1987], ["C", 0.1667, 0.6667, 0.2111], ["C", 0.3333, 0.0, 0.2111], ["C", 0.1667, 0.1667, 0.2111], ["C", 0.3333, 0.5, 0.2111], ["C", 0.5, 0.8333, 0.2111], ["C", 0.5, 0.3333, 0.2111], ["C", 0.6667, 0.6667, 0.2111], ["C", 0.8333, 0.0, 0.2111], ["C", 0.6667, 0.1667, 0.2111], ["C", 0.8333, 0.5, 0.2111], ["C", 0.0, 0.8333, 0.2111], ["C", 0.0, 0.3333, 0.2111], ["H", 0.1667, 0.6667, 0.2322], ["H", 0.3333, 0.0, 0.2322], ["H", 0.1667, 0.1667, 0.2322], ["H", 0.3333, 0.5, 0.2322], ["H", 0.5, 0.8333, 0.2322], ["H", 0.5, 0.3333, 0.2322], ["H", 0.6667, 0.6667, 0.2322], ["H", 0.8333, 0.0, 0.2322], ["H", 0.6667, 0.1667, 0.2322], ["H", 0.8333, 0.5, 0.2322], ["H", 0.0, 0.8333, 0.2322], ["H", 0.0, 0.3333, 0.2322], ["O", 0.0152, 0.4634, 0.8157], ["Nb", 0.1906, 0.6657, 0.9009], ["Nb", 0.8385, 0.8257, 0.599], ["O", 0.167, 0.5572, 0.8684], ["Nb", 0.6748, 0.0281, 0.5984], ["O", 0.687, 0.4071, 0.684], ["O", 0.6876, 0.3547, 0.9666], ["O", 0.6948, 0.4583, 0.6184], ["O", 0.0871, 0.0766, 0.8838], ["O", 0.5586, 0.6607, 0.8621], ["O", 0.0089, 0.8409, 0.917], ["O", 0.6667, 0.6919, 0.6156], ["O", 0.7766, 0.9257, 0.8827], ["O", 0.4765, 0.9787, 0.9675], ["O", 0.3245, 0.1527, 0.5726], ["O", 0.1776, 0.1407, 0.726], ["O", 0.174, 0.8586, 0.5731], ["O", 0.6867, 0.2986, 0.8186], ["Nb", 0.4551, 0.8246, 0.9444], ["O", 0.7718, 0.674, 0.6744], ["O", 0.0388, 0.9916, 0.9664], ["O", 0.1826, 0.1658, 0.6157], ["O", 0.3571, 0.4831, 0.616], ["Nb", 0.6664, 0.5443, 0.9407], ["Nb", 0.8376, 0.3662, 0.7939], ["O", 0.2673, 0.6381, 0.647], ["O", 0.9939, 0.5008, 0.9688], ["Nb", 0.698, 0.3664, 0.7252], ["Nb", 0.727, 0.076, 0.8928], ["O", 0.671, 0.3304, 0.5721], ["O", 0.4873, 0.6373, 0.6797], ["Ge", 0.8158, 0.8596, 0.6763], ["O", 0.7759, 0.4801, 0.9239], ["O", 0.8184, 0.9842, 0.6113], ["O", 0.9079, 0.1895, 0.8709], ["O", 0.437, 0.9036, 0.6721], ["Nb", 0.1397, 0.9311, 0.6564], ["O", 0.4815, 0.3935, 0.9237], ["Nb", 0.0256, 0.1351, 0.8537], ["O", 0.0096, 0.4634, 0.6769], ["Nb", 0.1898, 0.009, 0.5959], ["O", 0.6586, 0.7873, 0.8034], ["O", 0.8533, 0.9104, 0.71], ["O", 0.3289, 0.6734, 0.9684], ["Nb", 0.1466, 0.9325, 0.9412], ["O", 0.3539, 0.1711, 0.9702], ["Nb", 0.8946, 0.5526, 0.6794], ["O", 0.8385, 0.2134, 0.9659], ["Nb", 0.0322, 0.8733, 0.8749], ["O", 0.9644, 0.4882, 0.5755], ["O", 0.7577, 0.2462, 0.7224], ["Nb", 0.3268, 0.2912, 0.9464], ["O", 0.8336, 0.6912, 0.5723], ["O", 0.1579, 0.8025, 0.8769], ["O", 0.6647, 0.6811, 0.9175], ["O", 0.6652, 0.8285, 0.5725], ["Ge", 0.19, 0.3264, 0.6076], ["O", 0.5241, 0.0007, 0.573], ["O", 0.8843, 0.9928, 0.7679], ["O", 0.3592, 0.6779, 0.9152], ["O", 0.1496, 0.8191, 0.9701], ["Nb", 0.8572, 0.3745, 0.9439], ["O", 0.3244, 0.6026, 0.8217], ["Ge", 0.1575, 0.4875, 0.8367], ["O", 0.0409, 0.5266, 0.9193], ["O", 0.947, 0.5191, 0.6323], ["O", 0.8927, 0.5513, 0.715], ["O", 0.7778, 0.423, 0.765], ["Nb", 0.4714, 0.7833, 0.6563], ["O", 0.8167, 0.1478, 0.5722], ["O", 0.4995, 0.481, 0.9685], ["O", 0.8063, 0.2379, 0.9151], ["Nb", 0.7682, 0.9901, 0.7954], ["O", 0.7096, 0.1914, 0.6171], ["O", 0.6148, 0.8212, 0.9655], ["O", 0.1584, 0.3208, 0.8405], ["O", 0.6002, 0.0807, 0.8682], ["O", 0.819, 0.1966, 0.7836], ["Ge", 0.0903, 0.4986, 0.6445], ["O", 0.377, 0.0646, 0.8302], ["O", 0.3574, 0.6668, 0.5731], ["O", 0.8407, 0.711, 0.8739], ["Ge", 0.3325, 0.1857, 0.7064], ["O", 0.8032, 0.6576, 0.9678], ["Nb", 0.4876, 0.6442, 0.5962], ["O", 0.9918, 0.9733, 0.6639], ["O", 0.5879, 0.9925, 0.8082], ["O", 0.6873, 0.8905, 0.663], ["O", 0.0038, 0.8608, 0.6187], ["O", 0.4875, 0.2266, 0.7248], ["Nb", 0.5161, 0.6329, 0.8248], ["O", 0.5996, 0.9467, 0.9181], ["O", 0.058, 0.7474, 0.6695], ["O", 0.1954, 0.3295, 0.9665], ["Nb", 0.7947, 0.3947, 0.6031], ["O", 0.5157, 0.4789, 0.8159], ["O", 0.882, 0.0592, 0.824], ["Nb", 0.9931, 0.9809, 0.7368], ["O", 0.6028, 0.53, 0.7218], ["O", 0.0289, 0.95, 0.8422], ["Ge", 0.6993, 0.7377, 0.8846], ["O", 0.2339, 0.1271, 0.9256], ["O", 0.509, 0.5228, 0.5716], ["Nb", 0.5536, 0.1062, 0.8318], ["O", 0.3843, 0.3356, 0.686], ["O", 0.2648, 0.0404, 0.6837], ["O", 0.0075, 0.9888, 0.5734], ["O", 0.165, 0.3348, 0.5739], ["O", 0.2712, 0.9776, 0.627], ["O", 0.5204, 0.8335, 0.6172], ["Nb", 0.5623, 0.5184, 0.688], ["O", 0.0278, 0.8463, 0.7446], ["O", 0.0658, 0.3445, 0.6274], ["O", 0.2738, 0.8518, 0.9261]]}, "definitions": "The barrier for holes is the channel's valence edge less the insulator's, and that for electrons is the insulator's conduction edge less the channel's. By our own rule, the glass's valence edge passes over one filled level for every 20 anions, which in oxides usually puts it 0.2 to 0.7 eV under the highest, and with nitrogen can put it further. Its conduction edge passes over up to as many empty levels that are spread over fewer than ten atoms.", "run_times": ["r²SCAN and HSE06 on the channel's crystal (8 atoms): 8 s on 16 vCPUs (Intel Xeon).", "melt, quench and vibrations of the glass with PET-MAD, 6 runs (102 atoms): 1,101 to 1,796 s each on 4 vCPUs (AMD EPYC, Intel Xeon).", "r²SCAN relaxation of the glass in the DFT code, 6 runs (102 atoms): 315 to 978 s each on 16 vCPUs (AMD EPYC, Intel Xeon).", "levels of the glass in the DFT code, once with HSE06 and twice with dielectric-dependent PBE0, 6 runs (102 atoms): 487 to 1,802 s each on 16 vCPUs (Intel Xeon).", "melt and quench of the insulator on the channel with PET-MAD, 10 runs (282 atoms): 559 to 1,626 s each on 16 vCPUs (AMD EPYC, Intel Xeon).", "r²SCAN relaxation of the stack in the DFT code, 10 runs (378 atoms): 325 to 1,506 s each on 16 vCPUs (Intel Xeon)."]}